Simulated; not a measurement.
{"material": "amorphous Sb₂₅Se₇₅", "nominal_atomic_percent": {"Sb": 25.0, "Se": 75.0}, "how_its_cells_were_made": "A learned potential (a NEP) cooled 6 melts of about 100 atoms (starting temperature 1200 K) at 0.7 to 2.1 K/ps, under 0.3 GPa, and another, PET-MAD, annealed them. VASP, in r²SCAN+rVV10 without spin, then relaxed each glass's atoms and volume at 0 K. The melts were cooled under a load, which was chosen to bring six trial glasses near their measured densities. So fast a quench leaves more disorder than a real glass has, and the composition may really crystallise or unmix.", "cell": "Number 6 of 6. One cell's values scatter about the glass's.", "atoms_in_the_cell": {"Sb": 26, "Se": 77}, "structure": {"method": "A learned potential's quench, last relaxed in r²SCAN+rVV10 by our DFT code.", "cubic_cell_side_angstrom": 14.619, "positions_angstrom": {"Sb": [[10.96, 3.71, 5.83], [9.25, 12.96, 1.58], [7.51, 2.32, 13.77], [13.0, 0.87, 8.99], [9.79, 5.72, 13.35], [4.47, 3.79, 4.83], [11.34, 12.47, 10.75], [12.41, 0.88, 3.9], [1.28, 3.41, 10.6], [5.03, 4.66, 0.82], [12.43, 7.08, 3.37], [9.41, 1.68, 10.5], [2.94, 13.08, 11.06], [6.7, 8.73, 10.86], [2.63, 10.33, 13.57], [3.17, 6.71, 6.6], [11.61, 9.81, 6.18], [0.19, 2.98, 6.21], [3.2, 7.44, 2.95], [9.5, 9.58, 13.65], [2.22, 12.79, 1.33], [6.77, 13.38, 9.44], [6.58, 2.18, 7.76], [8.94, 7.55, 2.74], [6.82, 8.18, 5.94], [8.91, 2.41, 3.08]], "Se": [[12.04, 9.32, 8.68], [13.0, 3.64, 4.1], [0.86, 12.42, 7.0], [4.61, 12.1, 14.52], [0.69, 1.06, 13.53], [12.86, 7.21, 14.1], [11.74, 12.0, 0.99], [0.69, 9.2, 12.13], [3.21, 7.93, 8.88], [4.08, 6.85, 12.65], [0.75, 5.71, 9.57], [8.31, 10.65, 11.61], [4.45, 8.5, 14.27], [10.38, 7.34, 11.34], [0.65, 6.24, 5.97], [1.11, 12.57, 13.62], [11.85, 12.57, 4.23], [2.33, 1.41, 0.51], [12.13, 2.36, 12.91], [1.42, 5.62, 3.81], [10.61, 5.57, 2.3], [11.04, 9.13, 2.58], [5.66, 6.48, 8.81], [12.46, 2.97, 10.63], [4.4, 2.75, 2.48], [12.25, 13.76, 14.16], [7.98, 7.47, 14.06], [3.1, 8.84, 5.13], [3.56, 14.26, 4.19], [7.27, 14.39, 7.07], [1.07, 9.14, 8.7], [14.14, 9.46, 5.25], [1.87, 10.23, 1.57], [5.18, 4.68, 10.28], [13.65, 13.7, 10.76], [8.18, 9.83, 7.42], [8.98, 3.12, 8.37], [12.2, 6.95, 8.26], [4.98, 2.79, 13.53], [14.07, 3.13, 13.92], [0.29, 11.6, 4.79], [8.47, 7.02, 9.96], [3.49, 3.5, 9.13], [6.24, 10.26, 8.67], [14.21, 0.49, 5.77], [12.76, 3.77, 7.71], [13.19, 6.39, 10.29], [1.98, 5.99, 13.26], [0.93, 1.58, 8.7], [4.28, 13.9, 9.01], [10.29, 13.68, 12.84], [9.0, 6.94, 5.28], [11.72, 12.35, 6.59], [14.13, 6.78, 1.41], [4.2, 12.32, 5.33], [6.85, 14.11, 1.57], [7.86, 4.0, 1.15], [14.43, 13.98, 2.12], [10.45, 1.18, 5.65], [7.02, 0.67, 3.54], [9.43, 12.65, 4.13], [5.45, 6.22, 3.5], [10.05, 14.0, 9.11], [7.0, 3.49, 5.49], [13.45, 9.41, 13.49], [3.69, 10.61, 11.14], [6.5, 11.84, 4.92], [8.02, 10.78, 0.83], [4.81, 13.74, 12.88], [10.31, 1.03, 1.44], [3.5, 1.4, 5.8], [6.87, 1.12, 10.74], [1.1, 1.24, 2.6], [2.37, 10.87, 7.76], [8.14, 4.21, 12.01], [6.53, 9.77, 3.81], [2.33, 4.79, 0.64]]}}, "density": {"method": "The volume that VASP's r²SCAN+rVV10 gave after the learned potential's quench.", "known_error": "It was about 4% under the measured density in 32 chalcogenide glasses and films.", "g_per_cm3": 4.91}, "thermal_conductivity": {"method": "Calculated by the harmonic theory of Allen and Feldman, in r²SCAN+rVV10 without spin, by our plane-wave PAW DFT code. That relaxed the cell's atoms again at its volume, to 0.003 eV/Å, and found its force constants by perturbation theory, at 300 eV and Γ. They were interpolated to 4×4×4 wavevectors. The long-ranged forces of the Born charges are left out in this cell, where the filled and empty levels at that k-point, which may be a defect's, lie within 0.5 eV, and the levels there are smeared by 0.05 eV. A mode's diffusivity sums its couplings to the others by the heat flux, and we gave that sum's delta function a Gaussian's standard deviation of 0.32 meV, which is four spacings of the lower half of the modes. The modes have Bose–Einstein statistics, and the structure is frozen at every temperature. Anharmonicity, the long free paths of sound waves, any electrons' heat and a film's interfaces are left out.", "known_error": "It usually reads low, and it failed its check on changes. For about 35 chalcogenide glasses and films at room temperature, it gave a median of about 0.75 of the measured value, and 0.6 to 1.15 for eight in ten. Most bulk selenides read about 0.7, as did Ge₂Sb₂Te₅, the best-measured film, while one laboratory's films and two Te-rich glasses mostly read high. It followed the changes among bulk Ge–Ga–Se glasses, but among like tellurides it did worse than assuming none. Other temperatures are unchecked, and many such glasses soften or crystallise below 600 K.", "at_300_k_w_per_m_k": 0.141, "along_x_y_and_z_at_300_k_w_per_m_k": [0.138, 0.138, 0.146], "by_temperature_w_per_m_k": {"100 K": 0.13, "150 K": 0.136, "200 K": 0.139, "250 K": 0.14, "300 K": 0.141, "400 K": 0.141, "500 K": 0.142, "600 K": 0.142}}, "notes_on_the_results": {"remarks": ["1 of the 6 melts showed Bragg peaks at first, and ended amorphous only when cooled again, faster."]}, "run_times": ["r²SCAN+rVV10 relaxation, perturbation theory and Allen–Feldman sums in our DFT code (103 atoms): 1,230 s on 16 vCPUs (AMD EPYC)."]}